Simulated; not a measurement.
{"title": "F₂ breaking the last Si–Si back bond of (*Si)SiCl₃, on Si(100)-(2×1), with one Cl on each dimer atom (after 2 Cl₂)", "sort": "cleavage of the last back bond", "process": "chemical etching, by neutral molecules or atoms in a vacuum, with no ions, light or solvent", "equation": "(*Si)SiCl₃ + F₂(g) → *SiF + SiCl₃F(g)", "notation": "A star marks an atom that is bound to the rest of the solid, a dot a dangling bond, and (g) one molecule or atom in the gas.", "surface": "Si(100)-(2×1), with one Cl on each dimer atom. The surface had already been through (*Si)₂(*SiCl)SiCl + Cl₂(g) → (*Si)₂SiCl₂ + *SiCl₂. Then came (*Si)₂SiCl₂ + Cl₂(g) → (*Si)SiCl₃ + *SiCl. Each earlier step gave the lowest such product that a search found, whatever its barrier.", "molecules": ["F₂, fluorine"], "series": [{"series": "A molecule breaks one of a surface atom's bonds (the proton's relay: none; the surface: Si(100)-(2×1), with one Cl on each dimer atom; the site: 1; the bond: to *Si (a back bond); the atom's end groups: Cl₃; the atom's bonds to the solid: 1; the earlier steps: 2 × Cl₂)", "what_changes": "the etchant", "here": "F₂"}, {"series": "A molecule breaks one of a surface atom's bonds (the etchant: F₂; the proton's relay: none; the atom's end groups: Cl₃; the atom's bonds to the solid: 1; the earlier steps: 2 × Cl₂; the kind of bond: one to the solid)", "what_changes": "the surface and its site", "here": "Si(100)-(2×1), with one Cl on each dimer atom; site 1; (*Si)SiCl₃; bond to *Si (a back bond)"}, {"series": "A molecule breaks one of a surface atom's bonds (the etchant: F₂; the proton's relay: none; the surface: Si(100)-(2×1), with one Cl on each dimer atom; the site: 1; the atom's end groups at first: Cl; the kind of bond: one to the solid; the earlier steps' gas: Cl₂)", "what_changes": "the number of earlier steps on that atom", "here": "2, (*Si)SiCl₃, bond to *Si (a back bond)"}], "method": {"slab": "The slab was cut from the bulk crystal, with 7 atomic layers and an H-capped back. The lowest 2 layers and their H are held. For this record DFT relaxed all but the 32 held atoms of the slab's 84 (Si₅₆H₁₆Cl₁₂), in a periodic cell of 10.87 by 10.87 Å at 90° (1.18 nm²) that is 25 Å high. The cell's sides and the held atoms' places were set beforehand, with our DFT code, another plane-wave PAW code.", "dft": "Plane-wave PAW DFT in VASP 6.6.1, with a cutoff of 500 eV, a 2×2 mesh of k-points shifted from Γ by 0.5 and 0.5 of a step, Gaussian smearing of 0.01 eV and a dipole correction. Each gas is one molecule in a box, at the same cutoff. The PAW datasets are VASP's Cl_h, F_GW_new, H_GW and Si, whose projectors are applied in real space on slabs. Structures were converged on r²SCAN+rVV10's own forces, to 0.03 eV/Å unless a doubt says otherwise, by our optimiser, in which a learned potential only chooses the next point. Each energy is then a single point from a fresh start, with its total moment held at a whole number. Where a closed shell on a slab had orbitals that polarise easily, or a narrow gap, a start with opposed moments was tried too, and a triplet if that won, if the gap was narrow or, in r²SCAN+rVV10, if one atom had filled and empty levels close together. A molecule with a small gap was tried at other total moments. Other methods began from r²SCAN+rVV10's moments, and on a slab kept an open shell's total. The lowest state is given, and that search can miss a lower one. The values in HSE06-D3(BJ), rev-vdW-DF2 and RPBE are such single points on r²SCAN+rVV10's structures, and not those methods' own minima or saddles. RPBE has no dispersion term, so can put a state that dispersion binds, as it does a large adsorbed molecule, far too high. Short launches in RPBE start each run, seed its spins, and print the charges of r²SCAN+rVV10's orbitals, which they then hold still. Their energies and forces, of which VASP can warn, aren't used. HSE06's exact exchange is on VASP's coarser grid (PRECFOCK = Fast), which by an estimate puts about 1% of such cases off by 0.02 to 0.05 eV, or over 10% of a small value.", "search": "Paths were searched with the potential PET-MAD (PET-MAD-S 1.6, learned from r²SCAN without spin), with D3(BJ) added. From 1 choice of reacting atoms it relaxed 80 poses with the bonds half made, tried to climb from 16 of them to saddles, and drove the bonds from 26 other starts, and found 0 paths. A path, or another reaction altogether, may exist. Beside those counts, a second search from 40 new starts, with another learned potential, offered DFT no further path. Paths that begin after some other reaction were refused. The lowest product was also sought by a second search, from new starts. In a further try DFT led the etchant to the bond along 1 open line, which PET-MAD had helped to choose. On a line, one of the etchant's atoms was held near points 0.2 Å apart while the rest relaxed roughly, and was then let go. Saddles were sought freely from the humps of any line that ended as asked. Of 1 start, none gave the step's new bonds with no other change, and 1 took the etchant to another atom or bond.", "zero_point_terms": "They are harmonic, from the vibrations of 10 atoms at and around the reacting bonds, with all the others held. DFT's are from central differences of 0.03 Å, which soften the turning of an X–H, so that a free H₂'s or HF's reads up to about 200i cm⁻¹. "}, "known_errors": ["Where 17 saddles from the same search were set against experiments, mostly for small molecules on silicon and metals, r²SCAN+rVV10's energy from the gas was off by 0.38 eV on average (70% of their mean size), and too low in 16. Against seven measured activation energies of eliminations from silanes, halodisilanes and germanes in the gas, r²SCAN+rVV10 with zero-point terms was off by 0.18 eV on average (8%), and missed our mark on the changes between like reactions (0.28 eV off, or about 100% of their mean size). On those molecules ωB97M-V (7%) and CCSD(T) (5%) met our marks. The highest step of one atom's removal didn't predict the measured activation energies of eight whole etches of Si and SiO₂, and missed our mark. Three of those, all by halogens or their atoms, had a stage for which no path to a stable product was found, and the other five were off by 0.8 eV on average (about 80%). These checks, and any counts of repeated searches, are from calculations in our DFT code, another code. The quickest 26 of 28 steps that were searched afresh in both codes had the same sort of outcome, though in one a search found only a part of the path. Their r²SCAN+rVV10 barriers and other energies differed by a mean 0.018 eV (under 2%), and by at most 0.05 eV but for two reaction energies (0.13 and 0.28 eV), whose searches probably found different products. The other 2 weren't compared.", "In a random 44 steps with a whole barrier, a harder search from another seed moved that by a mean 0.04 eV (3%), and lowered no highest saddle by over 0.05 eV, but in two it found only a barrier 0.3 or 0.5 eV (5 or 48%) higher. Of eight with a partial or stray path, it lowered one by 1.05 eV (75% of those barriers' mean). Of 11 with no barrier, it gave a saddle in one. ", "Energies are electronic ones, extrapolated to no smearing, with no zero-point, thermal or entropy terms and no spin–orbit coupling. They hold for this slab and coverage, and the slab's size wasn't varied for this case.", "A surface that earlier steps prepared may not be in its lowest form. ", "The earlier steps leave the group in a pit, where its neighbours' new atoms can press on it, and its leaving relieves that strain. "], "doubts": ["In this step both of the molecule's halves form new bonds. A step in which one atom is taken and the rest escapes as a radical wasn't searched, and may be easier.", "Some of these results are doubtful; see the notes after them."], "reacting_bonds": {"mechanism_searched": "The reacting Si atom gains F, and the Si atom from which it parts gains F.", "where_the_product's_search_began": "directly", "bonds_to_form": ["Si49–F85", "Si41–F86"], "bonds_to_break": ["F85–F86", "Si49–Si41"]}, "outcome": "No path for this step was found, so the barrier is unknown. The search ended thus: “The search with the potential found no path.” The product is the lowest that a separate search with the potential found, relaxed by DFT.", "values": [{"quantity": "barrier", "definition": "No path was found.", "eV": null}, {"quantity": "reaction energy", "definition": "The energy of the products apart less that of the reactants apart. It's negative where the step releases energy.", "eV": {"r²SCAN+rVV10": -9.78, "HSE06-D3(BJ)": -9.3, "rev-vdW-DF2": -9.08, "RPBE": -10.56}, "agreement": "The slab's 3 methods with dispersion agree on the sign, and span 0.70 eV, or 7% of r²SCAN+rVV10's value. RPBE, without dispersion, has the same sign as r²SCAN+rVV10.", "zero_point_term_to_add_eV": {"r²SCAN+rVV10": 0.08}}], "states": {"about": "All of these are r²SCAN+rVV10's, unless a key names another method. An atom's number is its place in the cell, and a bonded neighbour is any atom within about 1.3 times the sum of the covalent radii, which at a saddle can be a mere contact. A slab's gap and edges are those of the whole thin slab at its k-points, surface states and underside included, so they aren't the material's own. Those points omit Γ, so they can overstate even the slab's gap, and serve only to compare states. Where a molecule has no bound empty level, its LUMO is a state of its box. The dipole is the whole cell's, and is positive where its positive end is on top. Bader's charges are left out where their basins were doubtful, and on a slab with covalent bonds between like atoms, where their signs can mislead. Hirshfeld's are on another scale, and are usually several times smaller. ", "in_order": [{"state": "the surface before the step", "is": "a minimum", "lengths_Å": {"Si49–Si41": 2.48}, "bonded_neighbours_Å": {"Si41": "Si50 2.38, Si37 2.43, Si34 2.46, Si49 2.48", "Si49": "Cl73 2.06, Cl81 2.06, Cl83 2.07, Si41 2.48"}, "hirshfeld_charges_e": {"Si41": 0.0, "Si49": 0.23}, "gap_eV": {"r²SCAN+rVV10": 1.66, "HSE06-D3(BJ)": 2.12}, "band_edges_from_the_vacuum_eV": {"r²SCAN+rVV10": {"highest_filled": -6.32, "lowest_empty": -4.66}, "HSE06-D3(BJ)": {"highest_filled": -6.6, "lowest_empty": -4.48}}, "dipole_e_Å": -0.7}, {"state": "the arriving gas", "is": "a molecule of F₂", "lengths_Å": {"F85–F86": 1.4}, "bonded_neighbours_Å": {"F85": "F86 1.40", "F86": "F85 1.40"}, "hirshfeld_charges_e": {"F85": 0.0, "F86": 0.0}, "homo_lumo_gap_eV": {"r²SCAN+rVV10": 4.66, "HSE06-D3(BJ)": 7.13}}, {"state": "the surface after the step", "is": "a minimum", "lengths_Å": {"Si41–F86": 1.61}, "bonded_neighbours_Å": {"Si41": "F86 1.61, Si37 2.31, Si50 2.33, Si34 2.35", "F86": "Si41 1.61"}, "hirshfeld_charges_e": {"Si41": 0.15, "F86": -0.17}, "gap_eV": {"r²SCAN+rVV10": 1.64, "HSE06-D3(BJ)": 2.1}, "band_edges_from_the_vacuum_eV": {"r²SCAN+rVV10": {"highest_filled": -6.28, "lowest_empty": -4.64}, "HSE06-D3(BJ)": {"highest_filled": -6.61, "lowest_empty": -4.51}}, "dipole_e_Å": -0.67}, {"state": "the leaving gas", "is": "a molecule of SiCl₃F", "lengths_Å": {"Si49–F85": 1.57}, "bonded_neighbours_Å": {"Si49": "F85 1.57, Cl73 2.01, Cl81 2.01, Cl83 2.01", "F85": "Si49 1.57"}, "hirshfeld_charges_e": {"Si49": 0.42, "F85": -0.18}, "homo_lumo_gap_eV": {"r²SCAN+rVV10": 7.5, "HSE06-D3(BJ)": 8.22}}]}, "structures": {"about": "Positions in Å of the reacting groups and the atoms that hold them, with the vacuum along +z. The minima and saddles are r²SCAN+rVV10's. The slab is periodic in its plane, so two bonded atoms may be printed a cell apart.", "the surface before the step": "Si34 2.79 8.09 12.63; Si37 5.37 5.47 12.46; Si41 4.25 6.81 14.15; Si49 3.63 6.35 16.51; Si50 6.26 7.76 14.99; Cl73 3.23 8.34 16.78; Cl81 5.39 5.77 17.43; Cl83 2.28 5.55 17.85", "the surface after the step": "Si34 2.73 8.15 12.41; Si37 5.52 5.44 12.15; Si41 4.28 6.79 13.55; Si50 5.95 7.64 14.93; F86 3.50 5.64 14.36"}, "notes_on_the_results": {"doubts": ["The layer is crowded, with a Cl of the reacting atom 3.04 Å from another atom's, and the energies include that strain or its relief."]}, "run_times": ["search for the lowest product with the learned potential PET-MAD and D3(BJ), 3 runs (82 to 86 atoms): 224 to 278 s each on 16 vCPUs (AMD EPYC).", "relaxations with the learned potential PET-MAD and D3(BJ) (84 atoms): 133 s on 8 vCPUs (AMD EPYC).", "search for the step's paths with the learned potential PET-MAD and D3(BJ), 2 runs (86 atoms): 2,356 to 4,326 s each on 16 vCPUs (AMD EPYC).", "starts for a second search with the learned potential PET-MAD and D3(BJ), 2 runs (86 atoms): 295 to 338 s each on 8 vCPUs (AMD EPYC).", "searches for saddles and their ends with a learned potential, and not DFT, 2 runs (86 atoms): 110 to 111 s each on one shared H100.", "first guesses at the step's saddles with the learned potential PET-MAD and D3(BJ) (86 atoms): 245 s on 16 vCPUs (AMD EPYC).", "relaxations with a learned potential, and not DFT (81 atoms): 37 s on one shared H100.", "checks of the proposed structures with the learned potential PET-MAD and D3(BJ) (86 atoms): 36 s on 8 vCPUs (AMD EPYC).", "single points of a molecule or a capped cluster in HSE06-D3(BJ), ωB97M-V, r²SCAN+rVV10, in a triple-zeta basis, in PySCF (30 atoms): 510 s on 16 vCPUs (AMD EPYC).", "single points of a molecule or a capped cluster in HSE06-D3(BJ), ωB97M-V, r²SCAN+rVV10, in a triple-zeta basis, in PySCF (2 atoms): 13 s on 8 vCPUs (AMD EPYC).", "single points of a molecule or a capped cluster in HSE06-D3(BJ), ωB97M-V, r²SCAN+rVV10, in a triple-zeta basis, in PySCF, 2 runs (32 atoms): 328 to 455 s each on 32 vCPUs (AMD EPYC).", "search for open lines to the bond with the learned potential PET-MAD and D3(BJ) (86 atoms): 752 s on 16 vCPUs (AMD EPYC)."]}